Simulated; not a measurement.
{"formula": "Cu3SbS4", "space_group": "I-42m", "property": "lattice thermal conductivity", "of": {"temperature_K": 300}, "method": {"name": "the phonons' Boltzmann equation with three-phonon, four-phonon and isotope scattering but none by electrons, and wave-like tunnelling between branches, on forces from r²SCAN", "program": "The DFT code, phono3py 4.13 and FourPhonon 1.3, with our own scripts for the force constants", "known_error": "In our test on six metals, against the lattice's part in published calculations that have the electrons' scattering, three came within 15% and three were about 2 to 4 times too high, and four carbides and nitrides that we checked for their high values were 4 to 9 times too high."}, "notes": ["The conductivity is a mean over directions, for the perfect lattice as it is at 0 K, whether or not that survives to this temperature.", "The force constants were fitted to the forces in 140 randomly displaced supercells, without the long-range forces of Born charges, which need a gap.", "In r²SCAN the crystal has no gap, or one of under 0.1 eV. Heat that electrons carry, which is most of a good metal's, is left out, and so is their scattering of phonons. In our test, InAs, InSb and black phosphorus, whose calculated gaps are under 0.1 eV, came within 13% of their measured conductivities. Cu, TiC and θ-TaN came within 15% of the lattice's part in published calculations that have that scattering, but W was 4 times as high. Al was about 2 to 3.5 times as high as published even without it.", "The strongest bonds set the cubic forces' share, which says little of a loosely held atom.", "The carriers' medians are weighted by the heat that each mode carries, and that of the free path needn't be the product of the other two. These medians follow whichever modes still carry the heat, so more scattering can raise them.", "Branches are counted from the lowest at each wavevector.", "The phonons' mesh has 1,210 wavevectors, and a listed mode's share of the heat is that of all its equivalent wavevectors together. The modes nearest Γ also stand for the longer waves that the mesh misses, so their shares, and those of the lowest frequencies, depend on the mesh. The four-phonon rates are sampled at random, so the lifetime and share of a mode that is scattered mostly that way can be far off.", "Tunnelling between branches is in the conductivity, and is left out of the shares of the heat and of the medians. Tunnelling isn't calculated again for any figure in grains, with one isotope or without four-phonon scattering.", "The grains' walls are taken to scatter every phonon.", "The heat capacity and the diffusivity too are the vibrations' alone.", "The supercells' electrons are smeared by 0.2 eV, which weakens any anomaly that comes from the Fermi surface.", "Wavevectors q are in the reciprocal axes of the conventional cell.", "The values leave out spin–orbit coupling.", "The remaining notes are on the crystal's structure and ground state.", "r²SCAN puts Cu's and Ag's filled d levels too high, so such a compound's gap is typically 0.6 to 1.1 eV too narrow, and can close."], "structure": {"cell": {"a": 5.371, "c": 10.741}, "sites": [["Cu", "2a", 0, 0, 0], ["Cu", "4d", 0, 0.5, 0.25], ["Sb", "2b", 0, 0, 0.5], ["S", "8i", 0.238, 0.238, 0.1317]], "relaxed_in": "r²SCAN", "starting_structure": "a measured one from the Crystallography Open Database"}, "values": {"conductivity_W_per_m_K": 6.7, "conductivity_by_axis_W_per_m_K": {"a": 7.1, "b": 7.1, "c": 6.1}, "isotopically_pure_conductivity_W_per_m_K": 6.8, "conductivity_in_100_nm_grains_W_per_m_K": 3.4, "lattice_thermal_diffusivity_mm2_per_s": 3.4, "isochoric_heat_capacity_MJ_per_m3_K": 1.97, "heat_carriers": {"median_free_path_nm": 100, "median_speed_km_per_s": 2.4, "median_lifetime_ps": 43, "percent_of_heat_capacity_that_carries_half_the_heat": 0.63}, "frequency_below_which_heat_is_carried_cm-1": {"50%": 40, "90%": 85}, "percent_of_heat_by_frequency_cm-1": {"0 to 20": 11, "20 to 40": 39, "40 to 60": 27, "60 to 80": 10, "80 to 100": 7, "100 to 120": 3, "over 120": 3}, "percent_of_heat_by_branch": {"1": 34, "2": 24, "3": 26, "4": 1, "5": 2, "6": 3, "7 to 24": 10}, "modes_that_carry_the_most_heat": [{"branch": 3, "at": "q = (1/11, 0, 0)", "equivalent_wavevectors": 4, "frequency_cm-1": 26, "speed_km_per_s": 4.6, "lifetime_ps": 170, "percent_of_heat": 8.3}, {"branch": 3, "at": "q = (1/11, 0, 1/5)", "equivalent_wavevectors": 8, "frequency_cm-1": 42, "speed_km_per_s": 4.7, "lifetime_ps": 44, "percent_of_heat": 4.3}, {"branch": 3, "at": "q = (0, 0, 1/5)", "equivalent_wavevectors": 2, "frequency_cm-1": 29, "speed_km_per_s": 4.5, "lifetime_ps": 130, "percent_of_heat": 3.7}, {"branch": 1, "at": "q = (1/11, 0, 1/5)", "equivalent_wavevectors": 8, "frequency_cm-1": 16, "speed_km_per_s": 1.9, "lifetime_ps": 220, "percent_of_heat": 3.5}, {"branch": 3, "at": "q = (1/11, 1/11, 0)", "equivalent_wavevectors": 4, "frequency_cm-1": 40, "speed_km_per_s": 4.8, "lifetime_ps": 61, "percent_of_heat": 2.9}, {"branch": 2, "at": "q = (1/11, 0, 1/5)", "equivalent_wavevectors": 8, "frequency_cm-1": 24, "speed_km_per_s": 2.7, "lifetime_ps": 78, "percent_of_heat": 2.5}, {"branch": 1, "at": "q = (1/11, 0, 0)", "equivalent_wavevectors": 4, "frequency_cm-1": 16, "speed_km_per_s": 2.8, "lifetime_ps": 130, "percent_of_heat": 2.5}, {"branch": 2, "at": "q = (1/11, 0, 0)", "equivalent_wavevectors": 4, "frequency_cm-1": 16, "speed_km_per_s": 2.8, "lifetime_ps": 120, "percent_of_heat": 2.2}], "heat_capacity_weighted_anharmonic_linewidth_percent_of_frequency": 2.3, "cubic_forces_at_classical_thermal_displacements_percent_of_harmonic": 25, "four_phonon_percent_of_heat_carrying_phonons_scattering": 20, "tunnelling_percent_of_conductivity": 3}, "measured": ["The measured thermal conductivity of the lattice is 3.4 W/(m K), at 300 K, by the laser-flash method, on a hot-pressed polycrystal (Tanishita et al., Physical Chemistry Chemical Physics, 2020).", "Defects scatter too, so a real sample's value tends to lie below a perfect crystal's.", "Measured: thermal conductivity 2.7 W/(m K) (famatinite, 300 K).", "Measured: thermal conductivity 2.7 W/(m K) (300 K).", "Measured: thermal conductivity 3.96 W/(m K) (polycrystal, 300 K)."], "ground_state": {"method": "r²SCAN", "program": "dft", "energy_above_hull_meV_per_atom": 15, "magnetic_order": "none"}, "notes_on_the_results": {"notes": ["The conductivity would be 27% higher without four-phonon scattering, and unchanged in the relaxation-time approximation.", "Our own correction for the longest sound waves, which phono3py's mesh samples poorly, gives 14% of the conductivity.", "A separate calculation of its harmonic spectrum, by frozen waves, found no imaginary mode at its own wavevectors."]}, "run_times": {"this_property": ["Drawing of randomly displaced supercells: 1 s on 4 vCPUs (Intel Xeon).", "r²SCAN single point, 144 runs: from 12 s (24 atoms, 32 k-points) to 2.5 min (40 atoms, 72 k-points) on 16 vCPUs, summing to 81 min.", "phono3py and FourPhonon, phonon Boltzmann transport with three-phonon scattering and randomly sampled four-phonon processes, after a fit of force constants to given forces (8 atoms, 1,210 three-phonon q-points): 2.5 min on 16 vCPUs (Intel Xeon).", "Together these used 22 vCPU-hours."]}}